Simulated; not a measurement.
{"formula": "AgInSeS", "space_group": "Cc", "property": "point defect", "of": {"defect": "F on S's site"}, "method": {"name": "HSE06 supercell at one k-point, with the atoms held where r²SCAN+rVV10 left them after a search in PBEsol, and corrected for its size", "program": "VASP 6.6.1, with our DFT code for the band gap and the permittivities, and pydefect 0.10.1 for the correction", "known_error": "Twenty donors' levels were 0.13 eV from measured ones on average, but the eight deeper than 0.1 eV were 0.3 off and the worst 1.2."}, "notes": ["Charges from +1 to −1 were calculated, in a supercell of 48 atoms whose images lie 11.1 Å apart. There, at one mean-value k-point, away from Γ, VASP relaxed nine defect structures with PBEsol, and then, with r²SCAN+rVV10, the best at each charge that the defect held. A relaxation stops, often at its first step in the second functional, once it is predicted to gain under 4 meV more in the first or 8 meV in the second, and that gain is counted. One that runs out of steps may have up to 50 meV left. The size correction (after Kumagai and Oba) uses a static permittivity of 10.2 to 11.0 by axis.", "Only the nearest neighbours are listed, so longer bonds may be left out.", "A shallow level's depth isn't the hybrid's own, since the model takes its mass and permittivity from the study in r²SCAN.", "The remaining notes are on the crystal's structure and ground state.", "r²SCAN+rVV10 puts Cu's and Ag's filled d levels too high, so such a compound's gap is typically 0.6 to 1.1 eV too narrow, and can close."], "structure": {"cell": {"a": 8.453, "b": 8.481, "c": 7.111, "beta": 126.01}, "sites": [["Ag", "4a", 0, 0.1519, 0], ["In", "4a", 0.0113, 0.3753, 0.504], ["Se", "4a", 0.1328, 0.1187, 0.746], ["S", "4a", 0.1329, 0.3884, 0.2602]], "relaxed_in": "r²SCAN+rVV10", "starting_structure": "a calculated one from the Open Quantum Materials Database"}, "values": {"host_band_gap_eV": 1.22, "stable_charges": [1, 0], "transition_levels": [{"charges": "+1/0", "above_valence_band_eV": 1.21, "below_conduction_band_eV": 0.01, "kind": "shallow donor"}]}, "ground_state": {"method": "r²SCAN+rVV10", "program": "our DFT code", "energy_above_hull_meV_per_atom": 5, "magnetic_order": "none"}, "notes_on_the_results": {"notes": ["VASP then ran HSE06 on three of the defect's structures and on the perfect cell, with the atoms held. Those are the states that were stable in r²SCAN or might become so, and the hybrid hasn't tested any other charge. The valence-band top is the perfect cell's highest level, moved by r²SCAN's step from its k-point to the true top, and the gap of 1.2 eV is HSE06's by our DFT code.", "As the Fermi level rises through the gap, the defect's charge goes from +1 to 0. (+1/0) is shallow: no deeper state of its electron was found, and a hydrogen-like model with a calculated band mass of 0.12 free-electron masses binds it by roughly 0.015 eV. No negative state was found to be stable in the gap (though the crossing (+1/−1) lies only 0.19 eV inside the conduction band).", "Counting from the valence-band top, the study from r²SCAN+rVV10's energies, in the same gap, has (+1/−1) at 1.17 eV.", "At a charge of +1, it has 2 In at 2.16 Å, where S had 2 In at 2.49 Å and 2 Ag at 2.50 to 2.54 Å (of which 2 Ag are now 3.75 to 3.87 Å away), and lies 0.8 Å off the site, and 2 Ag atoms have moved 0.7 to 0.8 Å away from the defect's site."]}, "run_times": {"this_property": ["Our DFT code, r²SCAN single point, 2 runs (8 atoms): 11 s (48 k-points) and 23 s (200 k-points) on 4 vCPUs (AMD EPYC).", "Our DFT code, r²SCAN single point with band energies (8 atoms, 120 k-points, bands at 172 k-points): 20 s on 16 vCPUs (AMD EPYC).", "Our DFT code, r²SCAN single point with band energies, 2 runs (8 atoms): 12 s (100 k-points, bands at 4 k-points) and 19 s (120 k-points, bands at 5 k-points) on 4 vCPUs (AMD EPYC).", "Our DFT code, HSE06 single point with band energies (8 atoms, 75 k-points, bands at 1 k-point): 78 s on 16 vCPUs (AMD EPYC).", "Our DFT code, r²SCAN DFPT Γ-point phonons, permittivity and Born charges with their ground state (8 atoms, 200 k-points, further k-points of its own for the field's response): 2.6 min on 16 vCPUs (AMD EPYC).", "pydefect, finite-size charge corrections, 11 runs: 2 to 3 s each on 4 vCPUs, summing to 28 s.", "Its runs, timed or not, include those on the perfect crystal, and the semilocal search for the defect's structures."]}}